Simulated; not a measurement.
{"formula": "LiAg2Ge", "space_group": "Fm-3m", "property": "phonon-limited electrical resistivity", "method": {"name": "Harmonic phonons and their coupling to the electrons by linear response in r²SCAN, without spin–orbit coupling, and then the Boltzmann equation, whose result our own script scales to the converged plasma energy", "program": "dft", "known_error": "In our tests it gave 0.35 to 1.6 times the measured resistivities of 37 compounds, and typically 0.85 times."}, "notes": ["The mesh of phonons stands for a supercell 18 Å wide. The electrons' smearing of 0.4 eV, with which the phonons were calculated, can hide a weak charge-density wave. For the sums over the Fermi surface, the phonons and their coupling were interpolated onto a much denser mesh.", "The wire is a square one along an edge of the cubic cell, whose walls scatter every electron diffusely. Wires in other directions may differ: in our two tests on cubic metals, they gave up to 7% more in NiAl, and about twice as much in ReO₃.", "In our tests on 20 superconductors, λ in r²SCAN was typically 1.5 times the value inferred from experiment."], "values": {"resistivity_300K_microohm_cm": 13, "resistivity_rise_300K_percent_per_K": 0.35, "resistivity_77K_microohm_cm": 2.8, "resistivity_of_8nm_wire_along_best_of_three_axes_300K_microohm_cm": 28, "current_weighted_mean_free_path_300K_nm": 9.2, "drude_lifetime_300K_fs": 8.1, "electronic_thermal_conductivity_by_wiedemann_franz_300K_W_per_m_K": 55, "plasma_energy_eV": 6.7, "root_mean_square_fermi_speed_1e6_m_per_s": 1.08, "states_of_both_spins_at_fermi_level_per_eV_per_atom": 0.24, "electron_phonon_coupling_lambda": 0.52, "transport_electron_phonon_coupling": 0.52, "phonon_energy_below_which_half_of_the_transport_coupling_lies_meV": 7.7, "phonon_energy_below_which_half_of_the_resistivity_at_77K_lies_meV": 6.9}, "structure": {"cell": {"a": 6.361}, "sites": [["Li", "4a", 0, 0, 0], ["Ag", "8c", 0.25, 0.25, 0.25], ["Ge", "4b", 0.5, 0.5, 0.5]], "relaxed_in": "r²SCAN", "starting_structure": "a measured one from the Crystallography Open Database"}, "ground_state": {"method": "r²SCAN", "program": "dft", "energy_above_hull_meV_per_atom": 48, "magnetic_order": "none"}, "notes_on_the_results": {"notes": ["In μΩ cm, the resistivity is 1207 times the transport coupling, λ_tr, over the square of the plasma energy in eV, times 0.98 for how fully 300 K excites the phonons, and times 0.98 for the rest: the current favours the states that scatter least, and the bands change within kT of the Fermi level. The rise with temperature and the value at 77 K are by Ziman's formula, which at 77 K lay 10 to 80% above the full Boltzmann equation in our tests.", "The mean free path isn't scaled to the converged plasma energy, and its convergence with the mesh for the Fermi surface wasn't checked. With an eighth of the points on the mesh for the Fermi surface, the resistivity comes out within 1%, and the wire's differs by under 1%. The full mesh's density of states is within 3% of the converged one. There were 2 runs, in which the phonons' mesh, the k-points and the Fermi surface's mesh stood for supercells of the following widths. At 13, 40 and 99 Å, the softest phonons depended much on their interpolation, and λ was 0.53. The run at 18, 36 and 117 Å gave this result."]}, "run_times": {"this_property": ["r²SCAN single point (4 atoms, 5×5×5 k-mesh): 3 s on 4 vCPUs (AMD EPYC).", "r²SCAN relaxation, 2 runs (4 atoms, 4 steps): 6 s (9×9×9 k-mesh) and 12 s (15×15×15 k-mesh) on 4 vCPUs (AMD EPYC).", "r²SCAN DFPT electron–phonon coupling with its ground state, Boltzmann resistivity and Eliashberg equations, 2 runs (4 atoms): 6.0 min (8×8×8 k-mesh, 4×4×4 q-mesh, 26×26×26 fine k- and q-mesh) and 8.7 min (9×9×9 k-mesh, 3×3×3 q-mesh, 22×22×22 fine k- and q-mesh) on 16 vCPUs (Intel Xeon).", "Together these used 4.0 vCPU-hours."]}}